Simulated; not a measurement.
{"material": "amorphous Si₁O₁.₄₅N₀.₃₆ on monolayer WS₂", "family": "amorphous insulators on monolayer channels", "design": {"channel": "WS2", "host": "Si", "guest": null, "share": 0.1, "nitrogen": 0.2}, "what": "one periodic stack of amorphous Si₁O₁.₄₅N₀.₃₆ and monolayer WS₂, with two interfaces", "formula": "W12H8N18O71S24Si47", "method": "A stack is periodic, with one perfect trigonal prismatic sheet of 12 formula units between the two faces of a film of the insulator. The film was melted and quenched alone by the learned potential PET-MAD, with every mass set to 25 u, and four hydrogens on each face, which extra anions balance (two H₂O in an oxide). Restraints kept it within 21 Å, the anions apart, and each hydrogen on an anion near its face. That potential, with D3's dispersion, laid the sheet on the film and set the stack's height. Then r²SCAN+rVV10 relaxed its atoms for up to about eight steps at Γ, and r²SCAN at one other k-point lined up the sheet and the film's middle by the potentials at their atoms. The insulator's edges are medians over 6 cells of the glass alone, which PET-MAD quenched and r²SCAN relaxed. They are from PBE0 with 1/ε∞ of exact exchange, in one snapshot of PET-MAD's zero-point and 300 K vibrations. The sheet is cut from the 2H crystal, as r²SCAN+rVV10 relaxes that. Its edges are the free sheet's in HSE06, each moved as spin–orbit coupling moves r²SCAN's. The code is our DFT code, but for the crystal, the spin–orbit shifts and the glass's ε∞, which are VASP's.", "check_against_measurements": {"summary": "This method failed its check, against 20 barriers for holes by photoemission on MoS₂ and WS₂ of one or more layers. A change of insulator was 1.31 eV off (root mean square), where 0.5 was allowed and predicting no change gives 1.28. The values were 1.0 eV off, and the worst, one each of TiO₂ and ZnO, 2.5 eV. Three changes of channel on silica were 0.95 eV off, against 0.57. Six conduction edges by internal photoemission were from 0.4 eV too low to 1.4 eV too high. These figures are from before hydrogen was tethered to the anions in the melt. The channel's gap, which the barrier for electrons subtracts, is unchecked, as are the density, the permittivity and the bonds.", "properties": {}}, "caveats": ["The barriers rest on the dipoles of the film's faces, which the potential and the assumed amount of hydrogen set, and the standard errors leave that out. The potential feels no long-range field, and nothing keeps a film unpolarised. So a stack's barriers are for the film's middle, between faces whose own can differ by 2 eV. An insulator that is grown on a sheet may meet it quite differently, and its screening of the sheet's gap isn't included.", "A stack has a gap if r²SCAN gives it over 0.3 eV at its one k-point. The others are averaged in, and the mean is unsound if they are the majority.", "By our own rule, a cell is partly crystallised if its cations' strongest Bragg peak is over half a perfect crystal's. Glassy ones have 0.15 to 0.4 of it, and some lie between.", "The hybrid's gaps of these glasses can miss those of real films by about 2 eV either way. Silica's is 9.9 eV against a measured 8.9 (Afanas'ev and Stesmans, 2000).", "The quick quench leaves defects in some films, such as molecules of water, or silicon with under four anions."], "against_photoemission": "This very pair wasn't compared. In the check's SiO₂ on monolayer WS₂, the barrier for holes is 0.97 eV above one group's measured value. In the check's SiO₂ on multilayer WS₂, the insulator's conduction edge over the channel's valence edge is 0.59 eV above one group's measured value, and the barrier for holes is 0.85 eV above one group's measured value. Nitrogen moves the valence edge, and this design may miss by another amount.", "this_stack": {"electron_barrier_ev": 2.348, "hole_barrier_ev": 2.961, "r2scan_gap_at_one_k_point_ev": 2.16}, "mean_of_all_stacks": {"electron_barrier_ev": 2.505, "hole_barrier_ev": 2.801, "percent_with_a_gap": 81.25}, "partly_crystallised": false, "strongest_bragg_peak_of_the_cations": 0.209, "closest_pair_across_without_hydrogen": {"atoms": "S–O", "angstrom": 3.07}, "hydrogens_on_no_anion": 0, "oxygens_with_two_or_more_hydrogens": 0, "silicons_with_under_four_anions": 1, "quench_ps": 14.1, "structure_from_learned_potential": {"lattice_angstrom": [[10.97, 0.0, 0.0], [-5.485, 9.5, 0.0], [0.0, 0.0, 28.52]], "sites_fractional": [["W", 0.1492, 0.6783, 0.0512], ["S", 0.8169, 0.3437, 0.9955], ["S", 0.8133, 0.3425, 0.1052], ["W", 0.3154, 0.0101, 0.0497], ["S", 0.9836, 0.6772, 0.9959], ["S", 0.9819, 0.6773, 0.1053], ["W", 0.1488, 0.177, 0.0503], ["S", 0.8161, 0.8436, 0.9952], ["S", 0.8159, 0.8439, 0.1051], ["W", 0.3168, 0.5104, 0.051], ["S", 0.9827, 0.178, 0.9957], ["S", 0.982, 0.1757, 0.1056], ["W", 0.4832, 0.8436, 0.0505], ["S", 0.1471, 0.5098, 0.998], ["S", 0.1496, 0.5109, 0.1057], ["W", 0.4824, 0.3447, 0.0492], ["S", 0.1489, 0.0103, 0.9953], ["S", 0.15, 0.0106, 0.1049], ["W", 0.6496, 0.6772, 0.0503], ["S", 0.3146, 0.3445, 0.9954], ["S", 0.3165, 0.3434, 0.1049], ["W", 0.8164, 0.0101, 0.0501], ["S", 0.4824, 0.6768, 0.996], ["S", 0.4833, 0.6779, 0.1054], ["W", 0.6495, 0.177, 0.0498], ["S", 0.3157, 0.8421, 0.9958], ["S", 0.3177, 0.8461, 0.1051], ["W", 0.8155, 0.5101, 0.0502], ["S", 0.4826, 0.1766, 0.9947], ["S", 0.4819, 0.1786, 0.1032], ["W", 0.9822, 0.8438, 0.0503], ["S", 0.6501, 0.5115, 0.995], ["S", 0.6483, 0.5096, 0.1046], ["W", 0.9807, 0.3418, 0.0513], ["S", 0.6491, 0.0097, 0.9952], ["S", 0.6498, 0.011, 0.1045], ["O", 0.0699, 0.5265, 0.5583], ["O", 0.461, 0.8404, 0.3276], ["Si", 0.5153, 0.0602, 0.5599], ["Si", 0.3109, 0.6924, 0.7764], ["O", 0.8711, 0.6432, 0.7579], ["O", 0.6174, 0.8488, 0.6328], ["O", 0.638, 0.6019, 0.4185], ["N", 0.1093, 0.9684, 0.6317], ["O", 0.2646, 0.3408, 0.739], ["Si", 0.8612, 0.1086, 0.2644], ["N", 0.3113, 0.0953, 0.7449], ["O", 0.3121, 0.8532, 0.4352], ["N", 0.0272, 0.1719, 0.2432], ["O", 0.6896, 0.7762, 0.8643], ["Si", 0.5752, 0.2232, 0.388], ["O", 0.4688, 0.275, 0.8141], ["O", 0.4615, 0.706, 0.763], ["Si", 0.0837, 0.8117, 0.6491], ["O", 0.4276, 0.0052, 0.6822], ["O", 0.6091, 0.2725, 0.6575], ["O", 0.8368, 0.9845, 0.3012], ["N", 0.9234, 0.4738, 0.7065], ["O", 0.0279, 0.3097, 0.6826], ["O", 0.3787, 0.69, 0.4874], ["O", 0.6418, 0.9423, 0.8105], ["Si", 0.1446, 0.7978, 0.4352], ["O", 0.8819, 0.3476, 0.6102], ["O", 0.5476, 0.1028, 0.1895], ["O", 0.9209, 0.6806, 0.6498], ["Si", 0.918, 0.096, 0.5376], ["N", 0.1589, 0.9729, 0.5319], ["Si", 0.9406, 0.9376, 0.3266], ["Si", 0.0591, 0.1877, 0.8224], ["O", 0.8488, 0.2386, 0.2875], ["O", 0.5101, 0.3267, 0.3922], ["N", 0.3562, 0.6414, 0.3958], ["N", 0.8302, 0.434, 0.5143], ["O", 0.2935, 0.3375, 0.2797], ["Si", 0.5265, 0.4392, 0.4326], ["O", 0.1197, 0.4273, 0.4366], ["O", 0.1852, 0.5917, 0.7415], ["Si", 0.9142, 0.5999, 0.485], ["O", 0.2962, 0.5362, 0.91], ["Si", 0.025, 0.9095, 0.4966], ["O", 0.0838, 0.6742, 0.4758], ["Si", 0.2824, 0.504, 0.8548], ["Si", 0.3175, 0.1316, 0.8055], ["Si", 0.6322, 0.3573, 0.8318], ["O", 0.8779, 0.0129, 0.6642], ["O", 0.2193, 0.0733, 0.2502], ["O", 0.656, 0.2371, 0.4373], ["Si", 0.3985, 0.7694, 0.4379], ["O", 0.5681, 0.7307, 0.55], ["Si", 0.5696, 0.0104, 0.2295], ["O", 0.1136, 0.5619, 0.6496], ["Si", 0.43, 0.9706, 0.3226], ["Si", 0.5056, 0.1117, 0.6393], ["Si", 0.9218, 0.581, 0.3793], ["Si", 0.7297, 0.6475, 0.7384], ["O", 0.325, 0.6647, 0.5817], ["O", 0.5567, 0.8654, 0.414], ["O", 0.9001, 0.2193, 0.3758], ["Si", 0.0949, 0.254, 0.7221], ["Si", 0.1739, 0.6446, 0.5946], ["N", 0.6555, 0.2653, 0.875], ["Si", 0.7256, 0.6852, 0.3716], ["Si", 0.9617, 0.397, 0.6597], ["O", 0.4643, 0.8442, 0.2185], ["N", 0.6548, 0.4728, 0.7203], ["O", 0.9888, 0.838, 0.2946], ["Si", 0.6676, 0.3156, 0.4877], ["Si", 0.762, 0.9326, 0.841], ["O", 0.5782, 0.3977, 0.4804], ["O", 0.6643, 0.5149, 0.8482], ["O", 0.6027, 0.7036, 0.3438], ["Si", 0.1561, 0.9626, 0.2949], ["O", 0.1814, 0.1449, 0.8174], ["Si", 0.2731, 0.4709, 0.4104], ["O", 0.8504, 0.5422, 0.4321], ["O", 0.4048, 0.3082, 0.6718], ["O", 0.0731, 0.7244, 0.3851], ["O", 0.6556, 0.9423, 0.7197], ["O", 0.6462, 0.526, 0.6294], ["Si", 0.9672, 0.9875, 0.6219], ["O", 0.5302, 0.0575, 0.279], ["Si", 0.6908, 0.8477, 0.5825], ["O", 0.732, 0.0437, 0.2272], ["Si", 0.0396, 0.373, 0.3858], ["O", 0.0903, 0.9083, 0.4441], ["O", 0.2652, 0.9123, 0.3103], ["Si", 0.7771, 0.6859, 0.6396], ["O", 0.9513, 0.0126, 0.4968], ["Si", 0.3155, 0.9456, 0.7252], ["O", 0.6677, 0.6856, 0.7834], ["N", 0.3838, 0.8748, 0.7647], ["Si", 0.5052, 0.7616, 0.3664], ["O", 0.6117, 0.083, 0.6071], ["N", 0.1114, 0.0762, 0.326], ["Si", 0.9212, 0.3817, 0.5521], ["Si", 0.838, 0.293, 0.3385], ["O", 0.0052, 0.2074, 0.7698], ["O", 0.1849, 0.3846, 0.3624], ["Si", 0.5765, 0.3981, 0.6687], ["O", 0.8562, 0.8476, 0.373], ["Si", 0.5475, 0.8788, 0.7628], ["N", 0.3918, 0.0778, 0.593], ["O", 0.9309, 0.2503, 0.5292], ["N", 0.825, 0.8204, 0.5999], ["O", 0.3702, 0.4209, 0.437], ["N", 0.1543, 0.7998, 0.7026], ["Si", 0.2144, 0.9652, 0.5828], ["Si", 0.4328, 0.7479, 0.5394], ["Si", 0.7199, 0.8893, 0.6784], ["O", 0.4638, 0.9085, 0.5368], ["O", 0.6879, 0.2788, 0.3458], ["O", 0.5966, 0.1855, 0.5235], ["Si", 0.2897, 0.2189, 0.7119], ["N", 0.174, 0.7933, 0.6036], ["N", 0.737, 0.745, 0.6917], ["O", 0.755, 0.993, 0.5533], ["O", 0.304, 0.006, 0.8388], ["O", 0.8981, 0.7338, 0.5025], ["Si", 0.8009, 0.4741, 0.7441], ["Si", 0.1649, 0.1779, 0.2746], ["O", 0.7995, 0.5977, 0.3508], ["O", 0.4404, 0.5373, 0.8405], ["O", 0.7461, 0.374, 0.7904], ["O", 0.1487, 0.3484, 0.8447], ["Si", 0.0927, 0.6229, 0.7055], ["N", 0.9621, 0.4594, 0.3576], ["N", 0.916, 0.0608, 0.8496], ["O", 0.2606, 0.6242, 0.8275], ["O", 0.1248, 0.1397, 0.6949], ["O", 0.0108, 0.1131, 0.5844], ["Si", 0.6092, 0.623, 0.8356], ["O", 0.4631, 0.0664, 0.3696], ["H", 0.472, 0.1207, 0.1964], ["H", 0.4662, 0.7783, 0.2403], ["H", 0.2769, 0.3813, 0.3067], ["H", 0.0579, 0.2469, 0.2181], ["H", 0.2131, 0.5026, 0.9293], ["H", 0.7493, 0.2698, 0.8777], ["H", 0.3856, 0.9954, 0.841], ["H", 0.6131, 0.2576, 0.9071]]}, "structure_after_r2scan": {"lattice_angstrom": [[10.97, 0.0, 0.0], [-5.485, 9.5, 0.0], [0.0, 0.0, 28.52]], "sites_fractional": [["W", 0.1213, 0.6936, 0.0535], ["S", 0.7882, 0.3596, 0.9982], ["S", 0.7876, 0.3594, 0.1083], ["W", 0.2877, 0.026, 0.0532], ["S", 0.9548, 0.6931, 0.9983], ["S", 0.9545, 0.693, 0.1084], ["W", 0.1214, 0.1927, 0.0536], ["S", 0.7879, 0.8591, 0.9982], ["S", 0.7884, 0.8601, 0.1084], ["W", 0.2885, 0.5261, 0.0537], ["S", 0.9553, 0.1931, 0.9983], ["S", 0.9541, 0.1923, 0.1085], ["W", 0.4546, 0.8596, 0.0534], ["S", 0.1207, 0.5259, 0.9992], ["S", 0.121, 0.5262, 0.1084], ["W", 0.4546, 0.3594, 0.0534], ["S", 0.1211, 0.0264, 0.9983], ["S", 0.1214, 0.0259, 0.1085], ["W", 0.6218, 0.6932, 0.0535], ["S", 0.2879, 0.359, 0.9987], ["S", 0.2881, 0.3592, 0.1087], ["W", 0.7883, 0.0261, 0.053], ["S", 0.4554, 0.6932, 0.9988], ["S", 0.4551, 0.6934, 0.1086], ["W", 0.6214, 0.1931, 0.0532], ["S", 0.288, 0.8594, 0.9982], ["S", 0.2879, 0.86, 0.1084], ["W", 0.7882, 0.5263, 0.0533], ["S", 0.4544, 0.1929, 0.9982], ["S", 0.4545, 0.1926, 0.1081], ["W", 0.9547, 0.8596, 0.0533], ["S", 0.6212, 0.5264, 0.9983], ["S", 0.6216, 0.526, 0.1084], ["W", 0.9539, 0.3588, 0.0535], ["S", 0.6212, 0.0259, 0.998], ["S", 0.6222, 0.0265, 0.1077], ["O", 0.0767, 0.5198, 0.5578], ["O", 0.4778, 0.845, 0.3267], ["Si", 0.5219, 0.0537, 0.5595], ["Si", 0.3155, 0.6841, 0.7757], ["O", 0.8743, 0.6355, 0.7571], ["O", 0.6218, 0.841, 0.6318], ["O", 0.6469, 0.5979, 0.4188], ["N", 0.1135, 0.9606, 0.6312], ["O", 0.273, 0.3368, 0.7372], ["Si", 0.8665, 0.1008, 0.2658], ["N", 0.318, 0.0889, 0.7439], ["O", 0.32, 0.8488, 0.4346], ["N", 0.0333, 0.1683, 0.245], ["O", 0.698, 0.7688, 0.8634], ["Si", 0.5803, 0.2186, 0.3881], ["O", 0.4726, 0.2679, 0.8131], ["O", 0.4653, 0.697, 0.7619], ["Si", 0.088, 0.8042, 0.6488], ["O", 0.4337, 0.996, 0.6817], ["O", 0.6152, 0.2633, 0.6575], ["O", 0.8444, 0.9782, 0.3027], ["N", 0.9287, 0.4667, 0.7057], ["O", 0.0344, 0.3028, 0.6814], ["O", 0.385, 0.6844, 0.486], ["O", 0.6469, 0.932, 0.8099], ["Si", 0.1524, 0.7928, 0.4348], ["O", 0.888, 0.3411, 0.6094], ["O", 0.617, 0.1775, 0.1975], ["O", 0.9252, 0.6731, 0.6495], ["Si", 0.9238, 0.0898, 0.5368], ["N", 0.1644, 0.9665, 0.5316], ["Si", 0.9496, 0.9328, 0.3279], ["Si", 0.066, 0.1835, 0.8219], ["O", 0.8515, 0.2295, 0.2887], ["O", 0.5164, 0.3231, 0.3923], ["N", 0.3659, 0.6398, 0.3937], ["N", 0.8369, 0.4293, 0.5136], ["O", 0.3044, 0.3299, 0.2781], ["Si", 0.5334, 0.4355, 0.4327], ["O", 0.1298, 0.4285, 0.4354], ["O", 0.1905, 0.5835, 0.7406], ["Si", 0.9214, 0.595, 0.4841], ["O", 0.2931, 0.534, 0.9108], ["Si", 0.0318, 0.9042, 0.4958], ["O", 0.0914, 0.6697, 0.4757], ["Si", 0.2865, 0.4991, 0.8559], ["Si", 0.3221, 0.1241, 0.8042], ["Si", 0.6357, 0.3476, 0.8308], ["O", 0.8816, 0.0042, 0.6637], ["O", 0.2235, 0.0659, 0.2504], ["O", 0.6597, 0.2304, 0.4377], ["Si", 0.4071, 0.7655, 0.4365], ["O", 0.5736, 0.7242, 0.5488], ["Si", 0.5898, 0.0415, 0.2283], ["O", 0.1195, 0.5556, 0.649], ["Si", 0.4383, 0.9692, 0.3219], ["Si", 0.511, 0.1029, 0.6388], ["Si", 0.9298, 0.5767, 0.3783], ["Si", 0.7317, 0.6378, 0.7376], ["O", 0.3315, 0.6595, 0.5807], ["O", 0.5662, 0.8624, 0.4136], ["O", 0.9079, 0.2163, 0.3768], ["Si", 0.1024, 0.2494, 0.7214], ["Si", 0.1804, 0.6388, 0.5939], ["N", 0.6551, 0.2503, 0.8727], ["Si", 0.7342, 0.6812, 0.372], ["Si", 0.9679, 0.3904, 0.6588], ["O", 0.4674, 0.8932, 0.2068], ["N", 0.6591, 0.4638, 0.7192], ["O", 0.9958, 0.8317, 0.2959], ["Si", 0.6733, 0.3107, 0.4877], ["Si", 0.7687, 0.9254, 0.8404], ["O", 0.5841, 0.3929, 0.4806], ["O", 0.6688, 0.5054, 0.8475], ["O", 0.6134, 0.7013, 0.3437], ["Si", 0.1632, 0.9563, 0.2952], ["O", 0.1885, 0.1415, 0.8162], ["Si", 0.2822, 0.4695, 0.4089], ["O", 0.8586, 0.5364, 0.4313], ["O", 0.4092, 0.2979, 0.67], ["O", 0.0814, 0.7193, 0.3848], ["O", 0.6595, 0.9336, 0.7191], ["O", 0.6507, 0.5166, 0.6285], ["Si", 0.9715, 0.9797, 0.6213], ["O", 0.5352, 0.0639, 0.279], ["Si", 0.6959, 0.8404, 0.5815], ["O", 0.7353, 0.0344, 0.2291], ["Si", 0.0484, 0.3706, 0.385], ["O", 0.099, 0.9041, 0.4436], ["O", 0.2722, 0.9057, 0.3102], ["Si", 0.7808, 0.677, 0.6388], ["O", 0.9587, 0.0076, 0.4961], ["Si", 0.3206, 0.9383, 0.7244], ["O", 0.6679, 0.6726, 0.7828], ["N", 0.3881, 0.8668, 0.7646], ["Si", 0.5164, 0.7614, 0.3652], ["O", 0.618, 0.0751, 0.6067], ["N", 0.12, 0.0709, 0.3266], ["Si", 0.9272, 0.376, 0.5512], ["Si", 0.8441, 0.2878, 0.3393], ["O", 0.0138, 0.2057, 0.7692], ["O", 0.1926, 0.3804, 0.3615], ["Si", 0.5811, 0.3884, 0.6677], ["O", 0.8659, 0.8429, 0.3746], ["Si", 0.5521, 0.8702, 0.7624], ["N", 0.3972, 0.0689, 0.5926], ["O", 0.937, 0.2444, 0.5286], ["N", 0.8293, 0.8121, 0.5993], ["O", 0.3783, 0.4202, 0.4366], ["N", 0.1592, 0.792, 0.7023], ["Si", 0.2194, 0.9586, 0.5824], ["Si", 0.4388, 0.7419, 0.538], ["Si", 0.7234, 0.8804, 0.6776], ["O", 0.4709, 0.9031, 0.5355], ["O", 0.6952, 0.2757, 0.3468], ["O", 0.605, 0.1817, 0.5242], ["Si", 0.2954, 0.2118, 0.7109], ["N", 0.1784, 0.7862, 0.6032], ["N", 0.7392, 0.7354, 0.6909], ["O", 0.761, 0.9862, 0.5525], ["O", 0.3065, 0.9961, 0.8365], ["O", 0.9045, 0.729, 0.5012], ["Si", 0.8052, 0.4663, 0.7434], ["Si", 0.1716, 0.1716, 0.2751], ["O", 0.8066, 0.5932, 0.3504], ["O", 0.4456, 0.5322, 0.8431], ["O", 0.7516, 0.3668, 0.7897], ["O", 0.1549, 0.3432, 0.8448], ["Si", 0.0977, 0.6154, 0.705], ["N", 0.9697, 0.4552, 0.3565], ["N", 0.9224, 0.0552, 0.8486], ["O", 0.2653, 0.6174, 0.8269], ["O", 0.1292, 0.1317, 0.6952], ["O", 0.015, 0.1053, 0.5839], ["Si", 0.6141, 0.6142, 0.8357], ["O", 0.4682, 0.0625, 0.3695], ["H", 0.5723, 0.2272, 0.2096], ["H", 0.4934, 0.8251, 0.1975], ["H", 0.2907, 0.3824, 0.3029], ["H", 0.0645, 0.2468, 0.2211], ["H", 0.2089, 0.5154, 0.9273], ["H", 0.7524, 0.2692, 0.8814], ["H", 0.3636, 0.9555, 0.828], ["H", 0.591, 0.2177, 0.9009]]}, "definitions": "The barrier for holes is the channel's valence edge less the insulator's, and that for electrons is the insulator's conduction edge less the channel's. By our own rule, the glass's valence edge passes over one filled level for every 20 anions, which in oxides usually puts it 0.2 to 0.7 eV under the highest, and with nitrogen can put it further. Its conduction edge passes over up to as many empty levels that are spread over fewer than ten atoms.", "run_times": ["r²SCAN and HSE06 on the channel in our DFT code, 2 runs (3 to 12 atoms): 22 to 28 s each on 16 vCPUs (AMD EPYC, Intel Xeon).", "melt, quench and vibrations of the glass with PET-MAD, 6 runs (121 atoms): 1,526 to 1,768 s each on 4 vCPUs (Intel Xeon).", "r²SCAN relaxation of the glass in our DFT code, 6 runs (121 atoms): 119 to 493 s each on 16 vCPUs (AMD EPYC, Intel Xeon).", "levels of the glass in our DFT code, once with HSE06 and twice with dielectric-dependent PBE0, 6 runs (121 atoms): 172 to 542 s each on 16 vCPUs (AMD EPYC, Intel Xeon).", "melt and quench of the film with PET-MAD, 16 runs (144 atoms): 1,155 to 2,619 s each on 4 vCPUs (AMD EPYC, Intel Xeon).", "relaxation of the sheet on the film with PET-MAD and D3, 16 runs (180 atoms): 574 to 1,350 s each on 4 vCPUs (AMD EPYC).", "r²SCAN+rVV10 relaxation of the stack in our DFT code, 16 runs (180 atoms): 76 to 167 s each on 16 vCPUs (AMD EPYC)."]}